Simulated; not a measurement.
{"series": "Core levels after adsorption of AsH3 on the metals, nitrides and oxides that meet in selective deposition", "what_changes": "the surface", "about": "These values are gathered from the members' own records, and the series may have further members that aren't given here. A pair of members is compared in the methods that have both. The methods disagree on it if two put it in opposite orders, each by more than any stated margin, and it's otherwise too close to tell if one is within that margin. Signs are counted likewise. A percentage is null where the mean size is within the margin. Agreement between methods doesn't show that they're right.", "quantities": [{"quantity": "As 3d5/2 binding energy from the Fermi level, in eV", "methods_and_checks": ["Plane-wave PAW DFT in VASP 6.6.1, as the difference of total energies with and without a core hole, corrected on a surface for the hole's periodic images. Each functional takes the same structure, which r²SCAN+rVV10 in our DFT code relaxed, mostly from a learned potential's proposal. Each element's binding energies are tied to one measured line, so the functionals' agreement on their size shows little, and it's their changes between members that test them. The runs have a frozen core, and on our test molecules r²SCAN's 2p shifts of Al, Si, P and S were on average 6 to 7% larger than all-electron PySCF's, by up to 0.6 eV, and some metals' were off by as large a share or more. A small shift whose initial- and final-state parts nearly cancel can be off by a larger one. A member with unlike atoms of an element gives the sort that its note names. Unless the quantity names an element, that atom can be of another element from one member to the next, as the one that binds comes first. Outside metals each face has its own zero, its vacuum level, so a change of binding energy between faces includes that of their potentials, and spectra wouldn't show it as it stands. Members can differ in their site and coverage, and their own records have the known errors."], "members": [{"member": "bare Cu(111)", "note": "3d5/2 of As in AsH3, bonded to 3 H, and to Cu of the surface; its sort is unchecked against measurements", "r²SCAN": 42.73, "RPBE": 42.68, "PBEsol": 42.58}, {"member": "bare Co(0001)", "note": "3d5/2 of As in AsH3, bonded to 3 H, and to Co of the surface; its sort is unchecked against measurements", "r²SCAN": 42.44, "RPBE": 42.44, "PBEsol": 42.35}, {"member": "bare Ru(0001)", "note": "3d5/2 of As in AsH3, bonded to 3 H, and to Ru of the surface; its sort is unchecked against measurements", "r²SCAN": 42.47, "RPBE": 42.44, "PBEsol": 42.34}, {"member": "Ru(0001), with a quarter layer of O in hcp hollows (2×2)", "note": "3d5/2 of As in AsH3, bonded to 3 H, and to Ru of the surface; its sort is unchecked against measurements", "r²SCAN": 42.36, "RPBE": 42.37, "PBEsol": 42.28}, {"member": "Mo(110), with half a layer of O in threefold hollows (2×1)", "note": "3d5/2 of As in AsH3, bonded to 3 H, and to Mo of the surface; its sort is unchecked against measurements", "r²SCAN": 42.62, "RPBE": 42.61, "PBEsol": 42.52}, {"member": "bare W(110)", "note": "3d5/2 of As in AsH3, bonded to 3 H, and to W of the surface; its sort is unchecked against measurements", "r²SCAN": 42.43, "RPBE": 42.42, "PBEsol": 42.36}, {"member": "bare TiN(100)", "note": "3d5/2 of As in AsH3, bonded to 3 H, and to Ti of the surface; its sort is unchecked against measurements", "r²SCAN": 43.76, "RPBE": 43.61, "PBEsol": 43.57}], "agreement": {"margin": 0.1, "all methods": {"on_each_member's_sign": {"agree": 7, "disagree": 0}, "on_each_pair's_order": {"agree": 14, "disagree": 0, "too_close_to_tell": 7}}, "RPBE against r²SCAN": {"on_each_member's_sign": {"agree": 7, "disagree": 0}, "on_each_pair's_order": {"agree": 14, "disagree": 0, "too_close_to_tell": 7}, "mean_difference": -0.0343, "mean_absolute_difference_as_percent_of_the_mean_size": 0.1, "mean_absolute_difference_in_changes_between_members_as_percent_of_their_mean_size": 12.0}, "PBEsol against r²SCAN": {"on_each_member's_sign": {"agree": 7, "disagree": 0}, "on_each_pair's_order": {"agree": 14, "disagree": 0, "too_close_to_tell": 7}, "mean_difference": -0.116, "mean_absolute_difference_as_percent_of_the_mean_size": 0.3, "mean_absolute_difference_in_changes_between_members_as_percent_of_their_mean_size": 10.8}}}, {"quantity": "shift from free AsH3's As bonded to 3 H, in eV", "methods_and_checks": ["Plane-wave PAW DFT in VASP 6.6.1, as the difference of total energies with and without a core hole, corrected on a surface for the hole's periodic images. Each functional takes the same structure, which r²SCAN+rVV10 in our DFT code relaxed, mostly from a learned potential's proposal. Each element's binding energies are tied to one measured line, so the functionals' agreement on their size shows little, and it's their changes between members that test them. The runs have a frozen core, and on our test molecules r²SCAN's 2p shifts of Al, Si, P and S were on average 6 to 7% larger than all-electron PySCF's, by up to 0.6 eV, and some metals' were off by as large a share or more. A small shift whose initial- and final-state parts nearly cancel can be off by a larger one. A member with unlike atoms of an element gives the sort that its note names. Unless the quantity names an element, that atom can be of another element from one member to the next, as the one that binds comes first. Outside metals each face has its own zero, its vacuum level, so a change of binding energy between faces includes that of their potentials, and spectra wouldn't show it as it stands. Members can differ in their site and coverage, and their own records have the known errors."], "members": [{"member": "bare Cu(111)", "note": "3d5/2 of As in AsH3, bonded to 3 H, and to Cu of the surface; counted from free AsH3's As bonded to 3 H; its sort is unchecked against measurements", "r²SCAN": -1.37, "RPBE": -1.63, "PBEsol": -1.4}, {"member": "bare Co(0001)", "note": "3d5/2 of As in AsH3, bonded to 3 H, and to Co of the surface; counted from free AsH3's As bonded to 3 H; its sort is unchecked against measurements", "r²SCAN": -1.49, "RPBE": -1.7, "PBEsol": -1.44}, {"member": "bare Ru(0001)", "note": "3d5/2 of As in AsH3, bonded to 3 H, and to Ru of the surface; counted from free AsH3's As bonded to 3 H; its sort is unchecked against measurements", "r²SCAN": -1.43, "RPBE": -1.62, "PBEsol": -1.39}, {"member": "Ru(0001), with a quarter layer of O in hcp hollows (2×2)", "note": "3d5/2 of As in AsH3, bonded to 3 H, and to Ru of the surface; counted from free AsH3's As bonded to 3 H; its sort is unchecked against measurements", "r²SCAN": -1.38, "RPBE": -1.53, "PBEsol": -1.32}, {"member": "Mo(110), with half a layer of O in threefold hollows (2×1)", "note": "3d5/2 of As in AsH3, bonded to 3 H, and to Mo of the surface; counted from free AsH3's As bonded to 3 H; its sort is unchecked against measurements", "r²SCAN": -1.23, "RPBE": -1.4, "PBEsol": -1.23}, {"member": "bare W(110)", "note": "3d5/2 of As in AsH3, bonded to 3 H, and to W of the surface; counted from free AsH3's As bonded to 3 H; its sort is unchecked against measurements", "r²SCAN": -1.6, "RPBE": -1.81, "PBEsol": -1.62}, {"member": "bare TiN(100)", "note": "3d5/2 of As in AsH3, bonded to 3 H, and to Ti of the surface; counted from free AsH3's As bonded to 3 H; its sort is unchecked against measurements", "r²SCAN": -2.48, "RPBE": -2.69, "PBEsol": -2.43}, {"member": "hydroxylated monoclinic HfO₂(-111), with 2.3 terminal OH and 2.3 bridging OH per nm²", "note": "3d5/2 of As in AsH3, bonded to 3 H, and to Hf of the surface; counted from free AsH3's As bonded to 3 H; its sort is unchecked against measurements", "r²SCAN": -0.8, "HSE06": -0.74, "PBEsol": -0.88}], "agreement": {"margin": 0.1, "all methods": {"on_each_member's_sign": {"agree": 8, "disagree": 0}, "on_each_pair's_order": {"agree": 22, "disagree": 0, "too_close_to_tell": 6}}, "PBEsol against r²SCAN": {"on_each_member's_sign": {"agree": 8, "disagree": 0}, "on_each_pair's_order": {"agree": 22, "disagree": 0, "too_close_to_tell": 6}, "mean_difference": 0.00875, "mean_absolute_difference_as_percent_of_the_mean_size": 2.8, "mean_absolute_difference_in_changes_between_members_as_percent_of_their_mean_size": 11.6}, "RPBE against r²SCAN": {"on_each_member's_sign": {"agree": 7, "disagree": 0}, "on_each_pair's_order": {"agree": 16, "disagree": 0, "too_close_to_tell": 5}, "mean_difference": -0.2, "mean_absolute_difference_as_percent_of_the_mean_size": 12.8, "mean_absolute_difference_in_changes_between_members_as_percent_of_their_mean_size": 10.0}}}, {"quantity": "shift from the substrate's own line, of a surface atom that the species has changed, in eV", "methods_and_checks": ["Plane-wave PAW DFT in VASP 6.6.1, as the difference of total energies with and without a core hole, corrected on a surface for the hole's periodic images. Each functional takes the same structure, which r²SCAN+rVV10 in our DFT code relaxed, mostly from a learned potential's proposal. Each element's binding energies are tied to one measured line, so the functionals' agreement on their size shows little, and it's their changes between members that test them. The runs have a frozen core, and on our test molecules r²SCAN's 2p shifts of Al, Si, P and S were on average 6 to 7% larger than all-electron PySCF's, by up to 0.6 eV, and some metals' were off by as large a share or more. A small shift whose initial- and final-state parts nearly cancel can be off by a larger one. A member with unlike atoms of an element gives the sort that its note names. Unless the quantity names an element, that atom can be of another element from one member to the next, as the one that binds comes first. Outside metals each face has its own zero, its vacuum level, so a change of binding energy between faces includes that of their potentials, and spectra wouldn't show it as it stands. Members can differ in their site and coverage, and their own records have the known errors."], "members": [{"member": "bare Cu(111)", "note": "2p3/2 of surface Cu bonded to 9 Cu, and to As of the species; its sort is unchecked against measurements", "r²SCAN": 0.18, "RPBE": 0.18, "PBEsol": 0.17}, {"member": "bare Co(0001)", "note": "2p3/2 of surface Co bonded to 9 Co, and to As of the species; its own record has a doubt; its sort is unchecked against measurements", "r²SCAN": -0.03, "RPBE": -0.04, "PBEsol": -0.06}, {"member": "bare Ru(0001)", "note": "3d5/2 of surface Ru bonded to 9 Ru, and to As of the species; its sort is unchecked against measurements", "r²SCAN": -0.27, "RPBE": -0.26, "PBEsol": -0.26}, {"member": "Ru(0001), with a quarter layer of O in hcp hollows (2×2)", "note": "3d5/2 of surface Ru bonded to 9 Ru, and to As of the species; its sort is unchecked against measurements", "r²SCAN": -0.36, "RPBE": -0.34, "PBEsol": -0.33}, {"member": "Mo(110), with half a layer of O in threefold hollows (2×1)", "note": "3d5/2 of surface Mo bonded to O and 10 Mo, and to As of the species; its sort is unchecked against measurements", "r²SCAN": 0.07, "RPBE": 0.04, "PBEsol": 0.04}, {"member": "bare W(110)", "note": "4f7/2 of surface W bonded to 10 W, and to As of the species; its sort is unchecked against measurements", "r²SCAN": -0.34, "RPBE": -0.32, "PBEsol": -0.31}, {"member": "bare TiN(100)", "note": "2p3/2 of surface Ti bonded to 5 N, and to As of the species; its sort is unchecked against measurements", "r²SCAN": 0.03, "RPBE": 0.01, "PBEsol": 0.01}, {"member": "hydroxylated monoclinic HfO₂(-111), with 2.3 terminal OH and 2.3 bridging OH per nm²", "note": "4f7/2 of surface Hf bonded to 6 O, and to As of the species; its sort is unchecked against measurements", "r²SCAN": 0.1, "HSE06": 0.1, "PBEsol": 0.1}], "agreement": {"margin": 0.1, "all methods": {"on_each_member's_sign": {"agree": 4, "disagree": 0, "too_close_to_tell": 4}, "on_each_pair's_order": {"agree": 19, "disagree": 0, "too_close_to_tell": 9}}, "PBEsol against r²SCAN": {"on_each_member's_sign": {"agree": 4, "disagree": 0, "too_close_to_tell": 4}, "on_each_pair's_order": {"agree": 19, "disagree": 0, "too_close_to_tell": 9}, "mean_difference": -0.0025, "mean_absolute_difference_as_percent_of_the_mean_size": 11.6, "mean_absolute_difference_in_changes_between_members_as_percent_of_their_mean_size": 11.6}, "RPBE against r²SCAN": {"on_each_member's_sign": {"agree": 4, "disagree": 0, "too_close_to_tell": 3}, "on_each_pair's_order": {"agree": 15, "disagree": 0, "too_close_to_tell": 6}, "mean_difference": -0.00143, "mean_absolute_difference_as_percent_of_the_mean_size": 8.6, "mean_absolute_difference_in_changes_between_members_as_percent_of_their_mean_size": 9.1}}}]}